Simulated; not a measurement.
{"material": "amorphous Sb₃₂Ge₂₅Ga₁₃Se₃₀", "nominal_atomic_percent": {"Ga": 13.0, "Ge": 25.0, "Sb": 32.0, "Se": 30.0}, "how_its_cells_were_made": "A learned potential (a NEP) cooled 6 melts of about 100 atoms (starting temperature 1200 K) at 0.7 K/ps, under 0.3 GPa, and another, PET-MAD, annealed them. VASP, in r²SCAN+rVV10 without spin, then relaxed each glass's atoms and volume at 0 K. The melts were cooled under a load, which was chosen to bring six trial glasses near their measured densities. So fast a quench leaves more disorder than a real glass has, and the composition may really crystallise or unmix.", "cell": "Number 2 of 6. One cell's values scatter about the glass's.", "atoms_in_the_cell": {"Ga": 13, "Ge": 26, "Sb": 33, "Se": 31}, "structure": {"method": "A learned potential's quench, last relaxed in r²SCAN+rVV10 by our DFT code.", "cubic_cell_side_angstrom": 14.22, "positions_angstrom": {"Ga": [[4.67, 7.01, 9.98], [3.56, 8.48, 2.53], [10.72, 11.06, 13.92], [12.45, 8.62, 10.96], [0.15, 5.96, 12.63], [3.92, 11.67, 7.66], [6.7, 0.16, 7.87], [7.5, 11.26, 5.62], [5.18, 9.34, 12.87], [8.13, 12.22, 1.77], [2.81, 3.38, 9.48], [6.8, 10.04, 9.75], [6.64, 13.98, 4.01]], "Ge": [[9.22, 0.83, 10.25], [13.11, 3.38, 0.2], [10.81, 2.34, 6.37], [0.26, 5.07, 3.97], [14.14, 10.2, 8.01], [1.42, 9.15, 3.63], [10.2, 4.01, 2.91], [11.51, 4.73, 6.51], [12.0, 5.23, 4.15], [6.95, 7.2, 4.0], [8.42, 7.11, 11.76], [8.63, 10.88, 12.71], [1.79, 12.97, 2.65], [2.35, 0.9, 4.52], [10.57, 8.54, 8.22], [1.55, 11.42, 4.61], [1.0, 7.24, 5.15], [3.49, 1.0, 9.82], [2.0, 8.85, 12.23], [6.7, 3.69, 10.73], [9.24, 7.96, 4.65], [1.96, 3.4, 4.86], [12.23, 1.48, 8.3], [7.46, 0.79, 13.82], [13.61, 9.38, 0.22], [2.27, 11.8, 0.45]], "Sb": [[11.72, 13.18, 4.45], [1.11, 4.44, 1.49], [1.23, 13.73, 10.13], [1.75, 3.88, 11.93], [3.25, 6.52, 6.5], [0.44, 0.62, 7.57], [6.79, 6.08, 1.62], [3.95, 0.97, 0.86], [12.33, 3.24, 10.29], [11.39, 1.92, 1.78], [11.08, 7.38, 2.8], [13.11, 8.13, 6.63], [13.14, 9.72, 2.82], [6.26, 3.32, 2.36], [8.78, 3.23, 9.06], [4.27, 4.72, 3.91], [4.15, 3.32, 13.44], [8.23, 3.15, 4.53], [3.75, 6.07, 1.42], [1.43, 1.61, 1.96], [12.67, 1.64, 4.4], [13.42, 12.52, 2.25], [5.49, 1.44, 11.66], [13.98, 1.87, 12.28], [13.85, 12.34, 6.33], [12.46, 13.08, 13.84], [9.46, 6.4, 6.82], [2.11, 10.98, 9.45], [0.3, 11.31, 12.87], [1.52, 4.33, 7.37], [9.59, 5.77, 0.96], [6.88, 5.35, 5.89], [13.27, 5.56, 8.43]], "Se": [[8.06, 13.6, 6.03], [7.02, 12.44, 13.77], [12.45, 10.64, 9.69], [11.07, 6.9, 10.0], [9.59, 10.17, 5.52], [4.18, 10.2, 0.74], [1.04, 7.59, 0.07], [12.15, 5.28, 13.24], [4.28, 14.15, 7.76], [7.46, 8.85, 13.54], [6.05, 10.41, 7.45], [3.12, 13.51, 13.23], [5.04, 10.92, 11.11], [6.78, 2.5, 7.61], [7.31, 13.64, 10.02], [11.57, 8.76, 13.28], [0.41, 7.53, 10.76], [5.1, 8.63, 4.44], [4.02, 7.23, 12.31], [4.89, 1.31, 4.43], [9.92, 10.69, 1.92], [3.12, 8.13, 8.54], [8.39, 0.34, 2.36], [9.63, 1.05, 12.6], [7.0, 7.61, 9.66], [4.9, 4.7, 9.31], [11.01, 13.83, 9.27], [9.01, 10.64, 10.39], [6.38, 11.63, 3.41], [3.75, 11.79, 5.32], [7.08, 5.14, 12.58]]}}, "density": {"method": "The volume that VASP's r²SCAN+rVV10 gave after the learned potential's quench.", "known_error": "It was about 4% under the measured density in 32 chalcogenide glasses and films.", "g_per_cm3": 5.35}, "thermal_conductivity": {"method": "Calculated by the harmonic theory of Allen and Feldman, in r²SCAN+rVV10 without spin, by our plane-wave PAW DFT code. That relaxed the cell's atoms again at its volume, to 0.003 eV/Å, and found its force constants by perturbation theory, at 420 eV and Γ. They were interpolated to 4×4×4 wavevectors. The long-ranged forces of the Born charges are left out in this cell, where the filled and empty levels at that k-point, which may be a defect's, lie within 0.5 eV, and the levels there are smeared by 0.05 eV. A mode's diffusivity sums its couplings to the others by the heat flux, and we gave that sum's delta function a Gaussian's standard deviation of 0.4 meV, which is four spacings of the lower half of the modes. The modes have Bose–Einstein statistics, and the structure is frozen at every temperature. Anharmonicity, the long free paths of sound waves, any electrons' heat and a film's interfaces are left out.", "known_error": "It usually reads low, and it failed its check on changes. For about 35 chalcogenide glasses and films at room temperature, it gave a median of about 0.75 of the measured value, and 0.6 to 1.15 for eight in ten. Most bulk selenides read about 0.7, as did Ge₂Sb₂Te₅, the best-measured film, while one laboratory's films and two Te-rich glasses mostly read high. It followed the changes among bulk Ge–Ga–Se glasses, but among like tellurides it did worse than assuming none. Other temperatures are unchecked, and many such glasses soften or crystallise below 600 K.", "at_300_k_w_per_m_k": 0.184, "along_x_y_and_z_at_300_k_w_per_m_k": [0.181, 0.187, 0.183], "by_temperature_w_per_m_k": {"100 K": 0.166, "150 K": 0.176, "200 K": 0.18, "250 K": 0.183, "300 K": 0.184, "400 K": 0.185, "500 K": 0.185, "600 K": 0.186}}, "run_times": ["r²SCAN+rVV10 relaxation, perturbation theory and Allen–Feldman sums in our DFT code (103 atoms): 4,532 s on 16 vCPUs (AMD EPYC)."]}